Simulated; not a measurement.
{"formula": "Mg3IrAl3Si2", "space_group": "P-62m", "property": "Bader charges", "method": {"name": "r²SCAN, with Bader's analysis of the density", "program": "our DFT code", "known_error": "In our tests on over 100 crystals, our DFT code's and VASP's mean charges of an element differed by 0.01 e in the median, and by about 0.3 e at most, in perchlorates, where our DFT code's match a calculation with all the electrons."}, "notes": ["A Bader charge is not an oxidation state: in a salt it's usually smaller, and in an alloy it also counts how the atoms share the space.", "Our own script averages the atoms' charges, and gives any maximum of the density on a bond between two like atoms of a non-metal or metalloid to those atoms.", "Electrons between the atoms, as in an electride, count as an atom's unless the density has a maximum there.", "The values leave out spin–orbit coupling."], "values": {"mean_charges_e": {"Mg": 1.62, "Ir": -4.48, "Al": 1.69, "Si": -2.71}, "mean_basin_volumes_Å3": {"Mg": 6.0, "Ir": 39.7, "Al": 8.4, "Si": 35.0}}, "structure": {"cell": {"a": 6.674, "c": 3.971}, "sites": [["Mg", "3f", 0.4048, 0, 0], ["Ir", "1a", 0, 0, 0], ["Al", "3g", 0.7559, 0, 0.5], ["Si", "2d", "1/3", "2/3", 0.5]], "relaxed_in": "r²SCAN", "starting_structure": "a calculated one from the Alexandria database"}, "ground_state": {"method": "r²SCAN", "program": "our DFT code", "energy_above_hull_meV_per_atom": 60, "magnetic_order": "none"}, "run_times": {"this_property": ["Our DFT code, r²SCAN single point with Bader charges (9 atoms, 832 k-points): 30 s on 4 vCPUs (AMD EPYC)."]}}